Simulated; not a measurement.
{"formula": "CaSO4", "space_group": "Pmn2_1", "property": "band gap under pressure", "method": {"name": "r²SCAN, from cells of slightly less and more volume with the shape and atoms relaxed, at 0 K", "program": "dft", "known_error": "In our tests of r²SCAN on nine mostly stiff crystals without moments, the gap's dE/d ln V was on average 1.0 eV from the measured one and its dE/dP 7 meV per GPa, though a soft crystal's error per GPa can be many times that."}, "notes": ["The remaining notes are on the crystal's structure and ground state.", "The gap in r²SCAN is typically 20 to 30% too narrow, by our tests."], "structure": {"cell": {"a": 6.894, "b": 4.741, "c": 4.696}, "sites": [["Ca", "2a", 0, 0.1476, 0], ["S", "2a", 0, 0.6612, 0.5044], ["O", "2a", 0, 0.3568, 0.4405], ["O", "2a", 0, 0.6868, 0.8191], ["O", "4b", 0.1722, 0.8024, 0.3809]], "relaxed_in": "r²SCAN", "starting_structure": "a calculated one from the Open Quantum Materials Database"}, "values": {"gap_slope_with_pressure_meV_per_GPa": 85.1, "gap_slope_with_log_volume_eV": -5.04, "least_direct_gap_slope_with_log_volume_eV": -7.03, "hydrostatic_bulk_modulus_GPa": 59.3}, "measured": ["Measured on CaSO4 (anhydrite, Cmcm): bulk modulus 54 GPa.", "Measured on CaSO4 (anhydrite, Cmcm): bulk modulus 56.1 GPa (adiabatic)."], "ground_state": {"method": "r²SCAN", "program": "dft", "energy_above_hull_meV_per_atom": 31, "band_gap_eV": 6.75, "magnetic_order": "none"}, "notes_on_the_results": {"notes": ["With 2% less and more volume (steps of 0.02 in ln V), and the shape and atoms relaxed, the pressure changes by +1.30 and −1.07 GPa, which is a bulk modulus of 59.3 GPa. Each 1% of volume changes a by 0.17%, b by 0.39% and c by 0.45%.", "The r²SCAN gap changes by +102 meV when squeezed and by −99 meV when stretched, so dE/d ln V is −5.04 eV and dE/dP is 85.1 meV per GPa.", "The least direct gap changes by +142 meV when squeezed and by −139 meV when stretched, so its dE/d ln V is −7.03 eV and its dE/dP is 118.6 meV per GPa.", "The remaining notes are on the crystal's structure and ground state.", "The crystal lies 31 meV per atom above another structure of this formula, a measured one (COD 9017811) in space group Cmcm."]}, "run_times": {"this_property": ["r²SCAN relaxation in a fixed cell, 8 runs (12 atoms, 240 k-points): from 10 s (1 step) to 33 s (5 steps) on 16 vCPUs (Intel Xeon), summing to 2.2 min.", "r²SCAN single point with band energies, 3 runs (12 atoms, 72 k-points): from 23 s to 24 s (both of those: bands at 57 k-points) on 4 vCPUs (Intel Xeon), summing to 71 s.", "Together these used 41 vCPU-minutes."]}}